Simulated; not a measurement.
{"formula": "BaRh2Ga2", "space_group": "Fddd", "property": "orbital make-up of the electronic states", "method": {"name": "r²SCAN, with Löwdin's projections of the states", "program": "our DFT code", "known_error": "In our tests on 61 crystals, our DFT code and VASP agreed within 0.05 eV on a centre and 1 point on a share nine times in ten, but another choice of orbitals often changes a share by 10 to 60% of itself, and typically moves a centre by 0.1 eV, or by 0.3 for an early metal's d and 0.7 for a metal's p."}, "notes": ["Our DFT code projects the states on free atoms' orbitals, made orthogonal by Löwdin's method, and our own script averages over energy, so counts and shares are approximate.", "A shell's centre is the mean energy of the middle 80% of its filled states, over all its element's atoms, and its marks are the means around their 10% and 90% points. Its count includes its share of the bonds, so a formally empty shell has one too.", "Energies are from the Fermi level, and states are counted down to −12 eV, or −17 for Ba 5p, Ga 4s and Ga 4p. A shell may have gaps between its marks, so its centre is a mean and needn't be a level. Weight in a distant band can pull a mark far out, and the centre too.", "Densities of states are of both spins, and are converged to about 5%, except beside narrow peaks and in dips. Those at the Fermi level are averaged over about 0.1 eV, so beside a steep edge they take in its tail.", "The rest of the states lies in shells that aren't named, such as most elements' outer s, or in no orbital, as between the atoms. Most metals' empty p shells aren't projected on, so their neighbours' counts and shares take in part of that weight.", "The empty d shell of Ba is projected on for the shares, and not for the counts.", "The d shell of Ba is wide enough to take in part of the neighbours' states, so its weight at the Fermi level can be too high.", "These states are calculated without spin–orbit coupling, which would split Ba 5p."], "caution": "The crystal's structure or ground state is in some doubt; see the notes after the results.", "structure": {"origin_choice": 2, "cell": {"a": 6.045, "b": 10.695, "c": 13.329}, "sites": [["Ba", "8a", 0.125, 0.125, 0.125], ["Rh", "16g", 0.125, 0.125, 0.5051], ["Ga", "16f", 0.125, 0.449, 0.125]], "relaxed_in": "r²SCAN", "starting_structure": "a calculated one, made by putting other elements into a structure from the Materials Project or the Crystallography Open Database and relaxing it with the learned potential PET-OMat"}, "values": {"filled_shells": {"Ba 5p": {"electrons_per_atom": 5.9, "centre_eV": -13.44, "lower_mark_eV": -13.6, "upper_mark_eV": -12.7}, "Rh 4d": {"electrons_per_atom": 8.5, "centre_eV": -2.26, "lower_mark_eV": -3.9, "upper_mark_eV": -1.3}, "Ga 4s": {"electrons_per_atom": 1.3, "centre_eV": -6.47, "lower_mark_eV": -7.6, "upper_mark_eV": -3.1}, "Ga 4p": {"electrons_per_atom": 2.1, "centre_eV": -2.55, "lower_mark_eV": -5.9, "upper_mark_eV": -0.5}}, "states_at_the_fermi_level_per_eV_per_atom": 0.061, "mean_states_per_eV_per_atom_in_ranges_from_the_fermi_level": {"−1.5 to 0 eV": 0.58, "−0.3 to 0 eV": 0.31, "0 to 0.3 eV": 0.11, "0 to 1.5 eV": 0.5}, "shares_at_the_fermi_level_percent": {"Ga 4p": 48, "Rh 4d": 28, "Ba 5d": 13, "Ga 4s": 4, "the rest": 8}, "states_at_the_fermi_level_per_eV_per_atom_of_its_element": {"Ba 5d": 0.039, "Rh 4d": 0.042, "Ga 4s": 0.006, "Ga 4p": 0.073}}, "ground_state": {"method": "r²SCAN", "program": "our DFT code", "energy_above_hull_meV_per_atom": 0, "magnetic_order": "none"}, "notes_on_the_results": {"notes": ["Within 1.5 eV of the Fermi level the density of states, per eV and atom and averaged over about 0.1 eV, is highest (1.66) at the lower end of that range. Within 1.5 eV of the Fermi level it is lowest (0.045) at +0.05 eV.", "The remaining notes are on the crystal's structure and ground state.", "The ground state's bands, in r²SCAN, touch or overlap only slightly, and that functional can close a real gap."]}, "run_times": {"this_property": ["Our DFT code, r²SCAN single point with density of states, 2 runs (10 atoms, 7×7×7 k-mesh, 14×14×14 k-mesh for the density of states): 41 to 46 s each on 16 vCPUs (AMD EPYC).", "Of these, the runs added for the analysis of the shells (methods run: r²SCAN) used 11 vCPU-minutes.", "Of these, the runs added for the analysis of the Fermi level (methods run: r²SCAN) used 12 vCPU-minutes.", "A calculation may also rest on runs that weren't added for it."]}}